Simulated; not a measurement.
{"formula": "Ho2Ru3Ge5", "space_group": "Ibam", "property": "Mössbauer parameters", "of": {"nucleus": "99Ru"}, "method": {"name": "r²SCAN", "program": "our DFT code", "known_error": "In our tests its isomer shifts missed 11 measured ones by 0.06 mm/s on average, of a range of 1.9."}, "notes": ["The parameters are for atoms at rest. Velocities are for the γ ray of 89.4 keV. The coupling is eQVzz, for the excited level's tabulated quadrupole moment Q of +231 mb (Stone, IAEA, INDC(NDS)-0833, 2021). A site's number counts its element's sites in the structure's order.", "The isomer shift is against Ru metal, from the density at the nucleus by a straight line that is fitted to the measured shifts of 11 sites. Four of those are complex ions, which we calculated in salts of our own choice. We haven't compared this nucleus's calculated couplings with measured ones. Any hyperfine field from the 4f moments of Ho is left out.", "Where the asymmetry is near 1, the signs and Vzz's axis say little.", "The remaining notes are on the crystal's structure and ground state.", "Ho is calculated as trivalent, with its 4f electrons held in the core, so their moment and levels are left out. Its PAW file is pslibrary's, regenerated with an added f projector that was set by agreement with VASP."], "caution": "The crystal's structure or ground state is in some doubt; see the notes after the results.", "values": {"sites": {"Ru1": {"isomer_shift_mm_per_s": -0.5, "quadrupole_coupling_mm_per_s": 0.49, "Vzz_1e21_V_per_m2": 6.36, "asymmetry": 0.86, "Vzz_axis": "along b (towards a neighbouring Ge)"}, "Ru2": {"isomer_shift_mm_per_s": -0.41, "quadrupole_coupling_mm_per_s": -0.37, "Vzz_1e21_V_per_m2": -4.72, "asymmetry": 0.57, "Vzz_axis": "along a"}}, "mean_isomer_shift_mm_per_s": -0.44}, "structure": {"cell": {"a": 9.781, "b": 12.406, "c": 5.723}, "sites": [["Ho", "8j", 0.231, 0.3603, 0], ["Ru", "4a", 0, 0, 0.25], ["Ru", "8j", 0.0918, 0.6475, 0], ["Ge", "4b", 0.5, 0, 0.25], ["Ge", "8g", 0, 0.2072, 0.25], ["Ge", "8j", 0.1752, 0.0882, 0]], "relaxed_in": "r²SCAN", "starting_structure": "a calculated one from the Materials Project"}, "ground_state": {"method": "r²SCAN", "program": "our DFT code", "energy_above_hull_meV_per_atom": 0, "magnetic_order_without_4f_moments": "none"}, "notes_on_the_results": {"notes": ["By Löwdin's projections, Ru1's d orbitals hold 7.48 electrons, and dxy + dx²−y² − (dxz + dyz)/2 − dz² is +0.12, with z along the axis of Vzz; Ru2's d orbitals hold 7.55 electrons, and dxy + dx²−y² − (dxz + dyz)/2 − dz² is −0.18, with z along the axis of Vzz. These counts move charge from anions to cations, so they compare only between sites with like neighbours, and to about 0.03 electron. A positive imbalance makes Vzz more positive, but uneven p orbitals, which aren't counted, often outweigh it.", "The remaining notes are on the crystal's structure and ground state.", "Learned potentials relaxed some other structures of this formula and put them higher, and DFT didn't calculate them, so one may still be lower."]}, "run_times": {"this_property": ["Our DFT code, r²SCAN single point with electric field gradients, 2 runs (20 atoms): 22 s (288 k-points) and 28 s (576 k-points) on 16 vCPUs (AMD EPYC).", "Our DFT code, r²SCAN single point (20 atoms, 288 k-points): 31 s on 16 vCPUs (AMD EPYC).", "Together these used 22 vCPU-minutes."]}}